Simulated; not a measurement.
{"formula": "K2BaMnV2O8", "space_group": "P-3m1", "property": "magnetic ordering temperature, exchange couplings and magnons", "method": {"name": "r²SCAN+U (U = 1.7 eV on Mn and 1 eV on V) fit to collinear orders' energies, with a classical Monte Carlo", "program": "The DFT code and UppASD 6.0.2", "known_error": "On oxides and fluorides with a U it was mostly too low, and came within a quarter of the measured ordering temperature for 7 of 9 in our first test but only 1 of 11 in a second, where it gave 0.1 to 2 times the measured one, and it was far too high for a ferromagnetic iodide."}, "notes": ["These values belong to the calculated collinear order, which may well not be the real one, and another order would have others.", "The couplings are from the energies of collinear orders, with the relaxed crystal held. 6 runs were made, in cells of up to 28 atoms. The k-meshes have 24 to 36 points.", "They are fitted to E = −Σ J e·e over pairs of unit vectors, so a positive J favours parallel spins. There are 3 couplings, out to 9.3 Å, which take in those of longer bonds. They have as many terms as there are energies, so nothing tests the fit.", "The model leaves out anisotropy, which can hold a collinear order against a small gain.", "The Curie–Weiss temperature is much rougher than an ordering temperature, and can have the wrong sign where couplings compete.", "A coupling's neighbours are the number of such pairs that an atom of its first site has, on average.", "With the same couplings, quantum spins S would have mean-field and Curie–Weiss temperatures (S + 1)/S times as large as these classical ones.", "With a U the couplings and magnons may still be too strong. Classical spins order too low, which can hide that in the temperature.", "The remaining notes are on the crystal's structure and ground state.", "In our tests on oxides of divalent Mn or Ni, the gap in r²SCAN with a U was mostly too narrow, by up to 1.8 eV.", "r²SCAN+U can choose the wrong magnetic order, or give one to a crystal that really has none."], "caution": "Some of these results are doubtful; see the notes after them.", "values": {"curie_temperature_K": null, "mean_field_temperature_K": null, "curie_weiss_temperature_K": 8.8, "model_keeps_the_order": false, "magnon_bandwidth_meV": null, "mean_spins_with_what_they_induce_μB": {"Mn": 5.0}, "chief_couplings": [{"pair": "Mn–Mn", "distance_Å": 5.71, "neighbours": 6, "J_meV": 0.39}, {"pair": "Mn–Mn", "distance_Å": 7.37, "neighbours": 2, "J_meV": -0.02}, {"pair": "Mn–Mn", "distance_Å": 9.32, "neighbours": 12, "J_meV": 0.0}]}, "structure": {"cell": {"a": 5.707, "c": 7.367}, "sites": [["K", "2d", "1/3", "2/3", 0.3442], ["Ba", "1a", 0, 0, 0], ["Mn", "1b", 0, 0, 0.5], ["V", "2d", "1/3", "2/3", 0.7695], ["O", "2d", "1/3", "2/3", 0.9968], ["O", "6i", 0.1697, 0.8303, 0.6877]], "relaxed_in": "r²SCAN+U (U = 1.7 eV on Mn and 1 eV on V)", "starting_structure": "a measured one from the Crystallography Open Database"}, "ground_state": {"method": "r²SCAN+U", "program": "dft", "energy_above_hull_meV_per_atom": 0, "magnetic_order": "ferromagnetic", "kind_of_order_is_decided_in_this_method": false}, "notes_on_the_results": {"notes": ["All of one atom's couplings add up to: Mn +2.28 meV.", "Cooled in UppASD, the model ends in another collinear order, 0.04 meV per spin below this order. That gain is 3.7% of the cooled state's energy. In that state the Mn–Mn pairs at 7.37 Å that are parallel in this order have a mean cosine of −1.00, and the Mn–Mn pairs at 9.32 Å that are parallel in this order have a mean cosine of −1.00.", "In a classical Monte Carlo (UppASD) the cooled state orders at 5.5 K, against 9.2 K in mean field. Since that state isn't the collinear order that was calculated, neither of its temperatures is given as a value.", "The remaining notes are on the crystal's structure and ground state.", "The magnetic order is undecided, since the lowest states are too close to rank with confidence.", "The gap depends on the order: in r²SCAN+U and on the same k-points, another state, with opposed spins and no net moment, has a gap that is 0.05 eV wider."]}, "run_times": {"this_property": ["r²SCAN+U single point, 4 runs (28 atoms, 24 k-points, spin-polarised): 10 to 13 s each on 16 vCPUs (AMD EPYC), summing to 44 s.", "r²SCAN+U single point, 2 runs (28 atoms, 36 k-points, spin-polarised): 23 to 25 s each on 4 vCPUs (AMD EPYC).", "UppASD, classical Heisenberg Monte Carlo temperature scan with the model's ground state (1 spin and 10 couplings per cell, supercells of some thousands of spins): 45 s on 16 vCPUs (AMD EPYC).", "Together these used 27 vCPU-minutes."]}}